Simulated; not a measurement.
{"material": "amorphous La₀.₉Sr₀.₁O₁.₄₅ on GaN", "family": "amorphous insulators on GaN and silicon carbide", "design": {"channel": "GaN", "host": "La", "guest": "Sr", "share": 0.1, "nitrogen": 0}, "what": "one periodic stack of amorphous La₀.₉Sr₀.₁O₁.₄₅ and GaN(0001), with two interfaces", "formula": "Ga120La36Sr4H18N120O67", "method": "Quenched from the melt with the learned potential PET-MAD, and partly relaxed in r²SCAN with the channel's inner planes held. The barriers use this stack's line-up, HSE06 edges for the channel, and dielectric-dependent PBE0 edges for the vibrating glass. The channel is two mirrored halves, whose backs are capped with hydrogen and face each other across a gap.", "check_against_measurements": {"summary": "Barriers for holes were compared with 18 photoemission values from three groups, mostly of simple oxides on GaN. A change of insulator within one group's values was 0.63 eV off, against 1.03 eV for predicting no change, but among the metal oxides alone it was hardly better than predicting no change. Barriers for electrons failed the same check (1.6 eV off, no better than no change), and oxynitrides, the interface's own dipole and the other properties are unchecked.", "properties": {"barrier for holes": {"bar": "missed, with an error in a change of 0.63 eV, where 0.5 was allowed and predicting no change gives 1.03", "least_change_taken_as_resolved": "0.65 eV"}}, "failed": {"barrier for electrons": "an error in a change of 1.63 eV, against a bar of 0.50 and 1.60 for predicting no change"}}, "known_limit": "Against 12 measured cases on GaN and SiC, ten of this method's conduction edges were within about 0.8 eV, as often high as low. MgO's was about 3 eV too low, and that of an oxide of Al and Ti 1.5 eV too high. So a change in the barrier for electrons between insulators was no better than predicting none.", "caveats": ["By our own rule, a cell is partly crystallised if its cations' strongest Bragg peak is over half a perfect crystal's. Glassy ones have 0.15 to 0.4 of it, and some lie between.", "The hybrid's gaps of these glasses can miss those of real films by about 2 eV either way. Silica's is 9.9 eV against a measured 8.9 (Afanas'ev and Stesmans, 2000), and MgO's barriers on GaN are 2.3 eV for holes and 0.1 for electrons, against a measured 1.2 and 2.8 (Supardan and colleagues, 2019)."], "caution": "Some of these results are doubtful; see the notes after them.", "against_photoemission": "This very pair wasn't compared. In the check's La₂O₃ on GaN, the barrier for holes is 0.97 eV below one group's measured value. This design may miss by another amount.", "quench_ps": 13.8, "partly_crystallised": false, "strongest_bragg_peak_of_the_cations": 0.451, "barriers_ev": {"electrons": 1.685, "holes": -0.13}, "r2scan_gap_at_one_k_point_ev": 1.437, "largest_force_left_ev_angstrom": 0.097, "structure_from_learned_potential": {"lattice_angstrom": [[9.567, 5.524, 0.0], [-9.567, 5.524, 0.0], [0.0, 0.0, 49.509]], "sites_fractional": [["Ga", 0.0017, 0.4984, 0.5668], ["Ga", 0.1693, 0.8301, 0.5676], ["Ga", 0.0026, 1.0, 0.5689], ["Ga", 0.1786, 0.3389, 0.5682], ["Ga", 0.3337, 0.6692, 0.5567], ["Ga", 0.3323, 0.1631, 0.5685], ["Ga", 0.5062, 0.5046, 0.559], ["Ga", 0.6681, 0.8434, 0.567], ["Ga", 0.4998, 0.004, 0.5588], ["Ga", 0.6696, 0.3379, 0.5723], ["Ga", 0.8387, 0.6679, 0.567], ["Ga", 0.84, 0.1705, 0.5673], ["N", 0.1659, 0.6653, 0.552], ["N", 0.3317, 0.9996, 0.5528], ["N", 0.1697, 0.1677, 0.5547], ["N", 0.3394, 0.5047, 0.5519], ["N", 0.5008, 0.837, 0.5518], ["N", 0.502, 0.334, 0.5553], ["N", 0.6711, 0.6749, 0.554], ["N", 0.8376, 0.0028, 0.5539], ["N", 0.6688, 0.1719, 0.5551], ["N", 0.8322, 0.4967, 0.5545], ["N", 0.0051, 0.8348, 0.5543], ["N", 0.009, 0.3356, 0.5541], ["Ga", 0.1631, 0.6665, 0.5127], ["Ga", 0.3304, 0.9996, 0.5133], ["Ga", 0.1662, 0.166, 0.5151], ["Ga", 0.3318, 0.4974, 0.5119], ["Ga", 0.5026, 0.8347, 0.5117], ["Ga", 0.5006, 0.3303, 0.5144], ["Ga", 0.67, 0.67, 0.5136], ["Ga", 0.8356, 0.0014, 0.5146], ["Ga", 0.6702, 0.1707, 0.5142], ["Ga", 0.8327, 0.4991, 0.515], ["Ga", 0.0006, 0.8344, 0.5148], ["Ga", 0.0016, 0.3338, 0.5147], ["N", 0.0, 0.5, 0.5013], ["N", 0.1667, 0.8333, 0.5013], ["N", 0.0, 0.0, 0.5013], ["N", 0.1667, 0.3333, 0.5013], ["N", 0.3333, 0.6667, 0.5013], ["N", 0.3333, 0.1667, 0.5013], ["N", 0.5, 0.5, 0.5013], ["N", 0.6667, 0.8333, 0.5013], ["N", 0.5, 0.0, 0.5013], ["N", 0.6667, 0.3333, 0.5013], ["N", 0.8333, 0.6667, 0.5013], ["N", 0.8333, 0.1667, 0.5013], ["Ga", 0.0, 0.5, 0.4618], ["Ga", 0.1667, 0.8333, 0.4618], ["Ga", 0.0, 0.0, 0.4618], ["Ga", 0.1667, 0.3333, 0.4618], ["Ga", 0.3333, 0.6667, 0.4618], ["Ga", 0.3333, 0.1667, 0.4618], ["Ga", 0.5, 0.5, 0.4618], ["Ga", 0.6667, 0.8333, 0.4618], ["Ga", 0.5, 0.0, 0.4618], ["Ga", 0.6667, 0.3333, 0.4618], ["Ga", 0.8333, 0.6667, 0.4618], ["Ga", 0.8333, 0.1667, 0.4618], ["N", 0.1667, 0.6667, 0.4489], ["N", 0.3333, 1.0, 0.4489], ["N", 0.1667, 0.1667, 0.4489], ["N", 0.3333, 0.5, 0.4489], ["N", 0.5, 0.8333, 0.4489], ["N", 0.5, 0.3333, 0.4489], ["N", 0.6667, 0.6667, 0.4489], ["N", 0.8333, 1.0, 0.4489], ["N", 0.6667, 0.1667, 0.4489], ["N", 0.8333, 0.5, 0.4489], ["N", 0.0, 0.8333, 0.4489], ["N", 1.0, 0.3333, 0.4489], ["Ga", 0.1667, 0.6667, 0.4093], ["Ga", 0.3333, 1.0, 0.4093], ["Ga", 0.1667, 0.1667, 0.4093], ["Ga", 0.3333, 0.5, 0.4093], ["Ga", 0.5, 0.8333, 0.4093], ["Ga", 0.5, 0.3333, 0.4093], ["Ga", 0.6667, 0.6667, 0.4093], ["Ga", 0.8333, 1.0, 0.4093], ["Ga", 0.6667, 0.1667, 0.4093], ["Ga", 0.8333, 0.5, 0.4093], ["Ga", 0.0, 0.8333, 0.4093], ["Ga", 1.0, 0.3333, 0.4093], ["N", 0.0, 0.5, 0.3964], ["N", 0.1667, 0.8333, 0.3964], ["N", 0.0, 0.0, 0.3964], ["N", 0.1667, 0.3333, 0.3964], ["N", 0.3333, 0.6667, 0.3964], ["N", 0.3333, 0.1667, 0.3964], ["N", 0.5, 0.5, 0.3964], ["N", 0.6667, 0.8333, 0.3964], ["N", 0.5, 0.0, 0.3964], ["N", 0.6667, 0.3333, 0.3964], ["N", 0.8333, 0.6667, 0.3964], ["N", 0.8333, 0.1667, 0.3964], ["Ga", 0.0, 0.5, 0.3569], ["Ga", 0.1667, 0.8333, 0.3569], ["Ga", 0.0, 0.0, 0.3569], ["Ga", 0.1667, 0.3333, 0.3569], ["Ga", 0.3333, 0.6667, 0.3569], ["Ga", 0.3333, 0.1667, 0.3569], ["Ga", 0.5, 0.5, 0.3569], ["Ga", 0.6667, 0.8333, 0.3569], ["Ga", 0.5, 0.0, 0.3569], ["Ga", 0.6667, 0.3333, 0.3569], ["Ga", 0.8333, 0.6667, 0.3569], ["Ga", 0.8333, 0.1667, 0.3569], ["N", 0.1667, 0.6667, 0.344], ["N", 0.3333, 1.0, 0.344], ["N", 0.1667, 0.1667, 0.344], ["N", 0.3333, 0.5, 0.344], ["N", 0.5, 0.8333, 0.344], ["N", 0.5, 0.3333, 0.344], ["N", 0.6667, 0.6667, 0.344], ["N", 0.8333, 1.0, 0.344], ["N", 0.6667, 0.1667, 0.344], ["N", 0.8333, 0.5, 0.344], ["N", 0.0, 0.8333, 0.344], ["N", 1.0, 0.3333, 0.344], ["H", 0.3333, 1.0, 0.3234], ["H", 0.1667, 0.1667, 0.3234], ["H", 0.3333, 0.5, 0.3234], ["H", 0.5, 0.8333, 0.3234], ["H", 0.6667, 0.6667, 0.3234], ["H", 0.6667, 0.1667, 0.3234], ["H", 0.8333, 0.5, 0.3234], ["H", 0.0, 0.8333, 0.3234], ["H", 1.0, 0.3333, 0.3234], ["Ga", 0.9994, 0.501, 0.0016], ["Ga", 0.1823, 0.8319, 0.9986], ["Ga", 0.9975, 0.0047, 0.9979], ["Ga", 0.166, 0.3402, 0.9977], ["Ga", 0.3346, 0.6633, 0.0097], ["Ga", 0.3254, 0.1596, 0.9994], ["Ga", 0.4985, 0.4926, 0.9973], ["Ga", 0.6569, 0.8183, 0.9973], ["Ga", 0.5113, 0.9972, 0.0021], ["Ga", 0.6554, 0.3255, 0.0007], ["Ga", 0.8327, 0.6656, 0.9973], ["Ga", 0.8306, 0.1641, 0.0085], ["N", 0.1673, 0.6648, 0.0148], ["N", 0.3412, 0.9995, 0.0127], ["N", 0.1622, 0.1704, 0.0118], ["N", 0.3345, 0.496, 0.0133], ["N", 0.5021, 0.828, 0.0148], ["N", 0.4908, 0.3264, 0.0132], ["N", 0.6657, 0.6593, 0.0121], ["N", 0.8252, 0.992, 0.0122], ["N", 0.6677, 0.1685, 0.0156], ["N", 0.8285, 0.4968, 0.012], ["N", 0.0077, 0.8357, 0.0096], ["N", 0.9992, 0.3328, 0.0132], ["Ga", 0.1652, 0.6675, 0.0542], ["Ga", 0.3339, 0.0004, 0.0523], ["Ga", 0.1662, 0.1672, 0.0517], ["Ga", 0.3342, 0.4964, 0.0532], ["Ga", 0.503, 0.8349, 0.0541], ["Ga", 0.4983, 0.3326, 0.0522], ["Ga", 0.6664, 0.6649, 0.0515], ["Ga", 0.8324, 0.9961, 0.0528], ["Ga", 0.6654, 0.1677, 0.0545], ["Ga", 0.8316, 0.5, 0.052], ["Ga", 0.0008, 0.8333, 0.0509], ["Ga", 0.0025, 0.3352, 0.0534], ["N", 0.0, 0.5, 0.0654], ["N", 0.1667, 0.8333, 0.0654], ["N", 0.0, 0.0, 0.0654], ["N", 0.1667, 0.3333, 0.0654], ["N", 0.3333, 0.6667, 0.0654], ["N", 0.3333, 0.1667, 0.0654], ["N", 0.5, 0.5, 0.0654], ["N", 0.6667, 0.8333, 0.0654], ["N", 0.5, 0.0, 0.0654], ["N", 0.6667, 0.3333, 0.0654], ["N", 0.8333, 0.6667, 0.0654], ["N", 0.8333, 0.1667, 0.0654], ["Ga", 0.0, 0.5, 0.1049], ["Ga", 0.1667, 0.8333, 0.1049], ["Ga", 0.0, 0.0, 0.1049], ["Ga", 0.1667, 0.3333, 0.1049], ["Ga", 0.3333, 0.6667, 0.1049], ["Ga", 0.3333, 0.1667, 0.1049], ["Ga", 0.5, 0.5, 0.1049], ["Ga", 0.6667, 0.8333, 0.1049], ["Ga", 0.5, 0.0, 0.1049], ["Ga", 0.6667, 0.3333, 0.1049], ["Ga", 0.8333, 0.6667, 0.1049], ["Ga", 0.8333, 0.1667, 0.1049], ["N", 0.1667, 0.6667, 0.1178], ["N", 0.3333, 1.0, 0.1178], ["N", 0.1667, 0.1667, 0.1178], ["N", 0.3333, 0.5, 0.1178], ["N", 0.5, 0.8333, 0.1178], ["N", 0.5, 0.3333, 0.1178], ["N", 0.6667, 0.6667, 0.1178], ["N", 0.8333, 1.0, 0.1178], ["N", 0.6667, 0.1667, 0.1178], ["N", 0.8333, 0.5, 0.1178], ["N", 0.0, 0.8333, 0.1178], ["N", 1.0, 0.3333, 0.1178], ["Ga", 0.1667, 0.6667, 0.1574], ["Ga", 0.3333, 1.0, 0.1574], ["Ga", 0.1667, 0.1667, 0.1574], ["Ga", 0.3333, 0.5, 0.1574], ["Ga", 0.5, 0.8333, 0.1574], ["Ga", 0.5, 0.3333, 0.1574], ["Ga", 0.6667, 0.6667, 0.1574], ["Ga", 0.8333, 1.0, 0.1574], ["Ga", 0.6667, 0.1667, 0.1574], ["Ga", 0.8333, 0.5, 0.1574], ["Ga", 0.0, 0.8333, 0.1574], ["Ga", 1.0, 0.3333, 0.1574], ["N", 0.0, 0.5, 0.1703], ["N", 0.1667, 0.8333, 0.1703], ["N", 0.0, 0.0, 0.1703], ["N", 0.1667, 0.3333, 0.1703], ["N", 0.3333, 0.6667, 0.1703], ["N", 0.3333, 0.1667, 0.1703], ["N", 0.5, 0.5, 0.1703], ["N", 0.6667, 0.8333, 0.1703], ["N", 0.5, 0.0, 0.1703], ["N", 0.6667, 0.3333, 0.1703], ["N", 0.8333, 0.6667, 0.1703], ["N", 0.8333, 0.1667, 0.1703], ["Ga", 0.0, 0.5, 0.2098], ["Ga", 0.1667, 0.8333, 0.2098], ["Ga", 0.0, 0.0, 0.2098], ["Ga", 0.1667, 0.3333, 0.2098], ["Ga", 0.3333, 0.6667, 0.2098], ["Ga", 0.3333, 0.1667, 0.2098], ["Ga", 0.5, 0.5, 0.2098], ["Ga", 0.6667, 0.8333, 0.2098], ["Ga", 0.5, 0.0, 0.2098], ["Ga", 0.6667, 0.3333, 0.2098], ["Ga", 0.8333, 0.6667, 0.2098], ["Ga", 0.8333, 0.1667, 0.2098], ["N", 0.1667, 0.6667, 0.2228], ["N", 0.3333, 1.0, 0.2228], ["N", 0.1667, 0.1667, 0.2228], ["N", 0.3333, 0.5, 0.2228], ["N", 0.5, 0.8333, 0.2228], ["N", 0.5, 0.3333, 0.2228], ["N", 0.6667, 0.6667, 0.2228], ["N", 0.8333, 1.0, 0.2228], ["N", 0.6667, 0.1667, 0.2228], ["N", 0.8333, 0.5, 0.2228], ["N", 0.0, 0.8333, 0.2228], ["N", 1.0, 0.3333, 0.2228], ["H", 0.3333, 1.0, 0.2434], ["H", 0.1667, 0.1667, 0.2434], ["H", 0.3333, 0.5, 0.2434], ["H", 0.5, 0.8333, 0.2434], ["H", 0.6667, 0.6667, 0.2434], ["H", 0.6667, 0.1667, 0.2434], ["H", 0.8333, 0.5, 0.2434], ["H", 0.0, 0.8333, 0.2434], ["H", 1.0, 0.3333, 0.2434], ["O", 0.027, 0.5202, 0.6029], ["La", 0.2615, 0.3896, 0.7799], ["La", 0.956, 0.298, 0.889], ["O", 0.6255, 0.2905, 0.9646], ["La", 0.2835, 0.9491, 0.8696], ["O", 0.5357, 0.7895, 0.7008], ["O", 0.3795, 0.7236, 0.7788], ["O", 0.4953, 0.3351, 0.6796], ["O", 0.6599, 0.3445, 0.6095], ["La", 0.0503, 0.8675, 0.9442], ["O", 0.7607, 0.1635, 0.7988], ["O", 0.0252, 0.5295, 0.9656], ["O", 0.2015, 0.8163, 0.603], ["O", 0.5441, 0.7831, 0.8325], ["La", 0.9427, 0.9592, 0.8788], ["La", 0.2666, 0.2827, 0.9349], ["O", 0.14, 0.0575, 0.8467], ["La", 0.238, 0.1947, 0.6952], ["O", 0.2144, 0.7079, 0.7198], ["O", 0.0084, 0.0244, 0.7084], ["O", 0.6113, 0.0913, 0.6796], ["La", 0.0872, 0.4794, 0.6945], ["O", 0.3335, 0.7655, 0.8699], ["La", 0.3836, 0.6437, 0.735], ["Sr", 0.9352, 0.9555, 0.7547], ["O", 0.8205, 0.3612, 0.8554], ["O", 0.8408, 0.6667, 0.9596], ["O", 0.2316, 0.9838, 0.6829], ["O", 0.841, 0.0841, 0.8592], ["La", 0.3742, 0.879, 0.6855], ["O", 0.7551, 0.0203, 0.7481], ["La", 0.0169, 0.8584, 0.8136], ["O", 0.9469, 0.782, 0.6539], ["O", 0.7314, 0.5097, 0.9052], ["O", 0.7709, 0.6934, 0.715], ["Sr", 0.1257, 0.6488, 0.7699], ["La", 0.1702, 0.9573, 0.6335], ["O", 0.879, 0.2579, 0.7084], ["O", 0.7161, 0.8531, 0.9023], ["O", 0.4745, 0.5, 0.7503], ["O", 0.7585, 0.2277, 0.9165], ["La", 0.8926, 0.2693, 0.7563], ["La", 0.3024, 0.3157, 0.8653], ["O", 0.4718, 0.002, 0.902], ["La", 0.822, 0.4448, 0.9411], ["O", 0.9872, 0.7665, 0.7687], ["La", 0.0309, 0.2203, 0.6302], ["La", 0.6001, 0.2713, 0.8861], ["O", 0.1739, 0.3921, 0.9618], ["O", 0.0717, 0.1768, 0.9024], ["O", 0.3688, 0.4691, 0.8218], ["La", 0.6176, 0.8991, 0.7904], ["La", 0.7722, 0.8065, 0.6301], ["O", 0.0773, 0.4205, 0.6509], ["La", 0.5512, 0.5726, 0.6899], ["La", 0.5844, 0.9223, 0.8717], ["O", 0.4742, 0.4641, 0.961], ["La", 0.4558, 0.0737, 0.9433], ["O", 0.5407, 0.3838, 0.8524], ["La", 0.726, 0.5835, 0.7599], ["La", 0.2448, 0.6414, 0.6273], ["O", 0.6336, 0.7824, 0.9613], ["La", 0.6955, 0.3143, 0.7008], ["La", 0.6616, 0.2875, 0.8207], ["O", 0.5158, 0.0924, 0.8488], ["O", 0.0699, 0.8489, 0.8987], ["Sr", 0.9392, 0.614, 0.873], ["O", 0.8583, 0.7576, 0.8476], ["O", 0.5761, 0.5849, 0.6443], ["O", 0.2236, 0.8228, 0.9616], ["O", 0.6387, 0.8657, 0.6021], ["O", 0.8092, 0.0203, 0.6521], ["O", 0.062, 0.1637, 0.784], ["La", 0.9721, 0.2293, 0.8227], ["O", 0.4298, 0.8657, 0.6415], ["O", 0.0023, 0.9957, 0.606], ["La", 0.9964, 0.7734, 0.6969], ["O", 0.8279, 0.665, 0.6033], ["O", 0.1329, 0.3872, 0.8555], ["O", 0.3461, 0.1429, 0.6046], ["O", 0.1379, 0.7622, 0.8295], ["La", 0.7689, 0.0101, 0.6996], ["La", 0.612, 0.6234, 0.9273], ["O", 0.2804, 0.1117, 0.9632], ["O", 0.0373, 0.5222, 0.9104], ["O", 0.0903, 0.4443, 0.7997], ["O", 0.1393, 0.4415, 0.745], ["O", 0.8393, 0.1846, 0.6035], ["O", 0.1607, 0.6971, 0.6624], ["O", 0.3669, 0.191, 0.8992], ["O", 0.2394, 0.3748, 0.6033], ["O", 0.5738, 0.0002, 0.968], ["O", 0.2144, 0.1915, 0.651], ["La", 0.622, 0.6087, 0.8307], ["O", 0.742, 0.7877, 0.789], ["La", 0.274, 0.6241, 0.8334], ["La", 0.8806, 0.5342, 0.6334], ["La", 0.6378, 0.0558, 0.6314], ["O", 0.6983, 0.4956, 0.8023], ["O", 0.3063, 0.4622, 0.6956], ["O", 0.7698, 0.3897, 0.746], ["Sr", 0.7647, 0.0106, 0.9415], ["La", 0.441, 0.3468, 0.6312], ["La", 0.2103, 0.6006, 0.9385], ["O", 0.9756, 0.0131, 0.9612], ["O", 0.8724, 0.5055, 0.6816], ["O", 0.3783, 0.479, 0.9057]]}, "structure_after_r2scan": {"lattice_angstrom": [[9.567, 5.524, 0.0], [-9.567, 5.524, 0.0], [0.0, 0.0, 49.509]], "sites_fractional": [["Ga", 0.0014, 0.4962, 0.5685], ["Ga", 0.1596, 0.8272, 0.5682], ["Ga", 0.9986, 0.0009, 0.569], ["Ga", 0.1771, 0.3383, 0.5676], ["Ga", 0.3319, 0.6684, 0.5573], ["Ga", 0.3305, 0.1638, 0.5689], ["Ga", 0.5027, 0.504, 0.5602], ["Ga", 0.6636, 0.8432, 0.5672], ["Ga", 0.4973, 0.0019, 0.5601], ["Ga", 0.6681, 0.3379, 0.5732], ["Ga", 0.8323, 0.6689, 0.5677], ["Ga", 0.8356, 0.1694, 0.567], ["N", 0.1639, 0.665, 0.5527], ["N", 0.3275, 0.9962, 0.5538], ["N", 0.1678, 0.1669, 0.5543], ["N", 0.3371, 0.5045, 0.5514], ["N", 0.4973, 0.8359, 0.5512], ["N", 0.5009, 0.3345, 0.5552], ["N", 0.666, 0.6745, 0.5536], ["N", 0.8335, 0.0022, 0.5536], ["N", 0.6646, 0.1711, 0.5547], ["N", 0.8329, 0.4988, 0.5555], ["N", 0.9984, 0.8345, 0.554], ["N", 0.0068, 0.3344, 0.5539], ["Ga", 0.1627, 0.6663, 0.5134], ["Ga", 0.3301, 0.9992, 0.5141], ["Ga", 0.1659, 0.1657, 0.5153], ["Ga", 0.3321, 0.4978, 0.5121], ["Ga", 0.5021, 0.8347, 0.512], ["Ga", 0.5007, 0.3309, 0.5149], ["Ga", 0.669, 0.6696, 0.514], ["Ga", 0.8351, 0.0012, 0.5148], ["Ga", 0.669, 0.1701, 0.5146], ["Ga", 0.8328, 0.4993, 0.5159], ["Ga", 0.9994, 0.8342, 0.5151], ["Ga", 0.0014, 0.3339, 0.515], ["N", 0.0, 0.5, 0.5013], ["N", 0.1667, 0.8333, 0.5013], ["N", 0.0, 0.0, 0.5013], ["N", 0.1667, 0.3333, 0.5013], ["N", 0.3333, 0.6667, 0.5013], ["N", 0.3333, 0.1667, 0.5013], ["N", 0.5, 0.5, 0.5013], ["N", 0.6667, 0.8333, 0.5013], ["N", 0.5, 0.0, 0.5013], ["N", 0.6667, 0.3333, 0.5013], ["N", 0.8333, 0.6667, 0.5013], ["N", 0.8333, 0.1667, 0.5013], ["Ga", 0.0, 0.5, 0.4618], ["Ga", 0.1667, 0.8333, 0.4618], ["Ga", 0.0, 0.0, 0.4618], ["Ga", 0.1667, 0.3333, 0.4618], ["Ga", 0.3333, 0.6667, 0.4618], ["Ga", 0.3333, 0.1667, 0.4618], ["Ga", 0.5, 0.5, 0.4618], ["Ga", 0.6667, 0.8333, 0.4618], ["Ga", 0.5, 0.0, 0.4618], ["Ga", 0.6667, 0.3333, 0.4618], ["Ga", 0.8333, 0.6667, 0.4618], ["Ga", 0.8333, 0.1667, 0.4618], ["N", 0.1667, 0.6667, 0.4489], ["N", 0.3333, 1.0, 0.4489], ["N", 0.1667, 0.1667, 0.4489], ["N", 0.3333, 0.5, 0.4489], ["N", 0.5, 0.8333, 0.4489], ["N", 0.5, 0.3333, 0.4489], ["N", 0.6667, 0.6667, 0.4489], ["N", 0.8333, 1.0, 0.4489], ["N", 0.6667, 0.1667, 0.4489], ["N", 0.8333, 0.5, 0.4489], ["N", 0.0, 0.8333, 0.4489], ["N", 1.0, 0.3333, 0.4489], ["Ga", 0.1667, 0.6667, 0.4093], ["Ga", 0.3333, 1.0, 0.4093], ["Ga", 0.1667, 0.1667, 0.4093], ["Ga", 0.3333, 0.5, 0.4093], ["Ga", 0.5, 0.8333, 0.4093], ["Ga", 0.5, 0.3333, 0.4093], ["Ga", 0.6667, 0.6667, 0.4093], ["Ga", 0.8333, 1.0, 0.4093], ["Ga", 0.6667, 0.1667, 0.4093], ["Ga", 0.8333, 0.5, 0.4093], ["Ga", 0.0, 0.8333, 0.4093], ["Ga", 1.0, 0.3333, 0.4093], ["N", 0.0, 0.5, 0.3964], ["N", 0.1667, 0.8333, 0.3964], ["N", 0.0, 0.0, 0.3964], ["N", 0.1667, 0.3333, 0.3964], ["N", 0.3333, 0.6667, 0.3964], ["N", 0.3333, 0.1667, 0.3964], ["N", 0.5, 0.5, 0.3964], ["N", 0.6667, 0.8333, 0.3964], ["N", 0.5, 0.0, 0.3964], ["N", 0.6667, 0.3333, 0.3964], ["N", 0.8333, 0.6667, 0.3964], ["N", 0.8333, 0.1667, 0.3964], ["Ga", 0.0, 0.5, 0.3569], ["Ga", 0.1667, 0.8333, 0.3569], ["Ga", 0.0, 0.0, 0.3569], ["Ga", 0.1667, 0.3333, 0.3569], ["Ga", 0.3333, 0.6667, 0.3569], ["Ga", 0.3333, 0.1667, 0.3569], ["Ga", 0.5, 0.5, 0.3569], ["Ga", 0.6667, 0.8333, 0.3569], ["Ga", 0.5, 0.0, 0.3569], ["Ga", 0.6667, 0.3333, 0.3569], ["Ga", 0.8333, 0.6667, 0.3569], ["Ga", 0.8333, 0.1667, 0.3569], ["N", 0.1667, 0.6667, 0.344], ["N", 0.3333, 1.0, 0.344], ["N", 0.1667, 0.1667, 0.344], ["N", 0.3333, 0.5, 0.344], ["N", 0.5, 0.8333, 0.344], ["N", 0.5, 0.3333, 0.344], ["N", 0.6667, 0.6667, 0.344], ["N", 0.8333, 1.0, 0.344], ["N", 0.6667, 0.1667, 0.344], ["N", 0.8333, 0.5, 0.344], ["N", 0.0, 0.8333, 0.344], ["N", 1.0, 0.3333, 0.344], ["H", 0.3333, 1.0, 0.3234], ["H", 0.1667, 0.1667, 0.3234], ["H", 0.3333, 0.5, 0.3234], ["H", 0.5, 0.8333, 0.3234], ["H", 0.6667, 0.6667, 0.3234], ["H", 0.6667, 0.1667, 0.3234], ["H", 0.8333, 0.5, 0.3234], ["H", 0.0, 0.8333, 0.3234], ["H", 1.0, 0.3333, 0.3234], ["Ga", 0.9963, 0.4982, 0.9999], ["Ga", 0.1805, 0.8324, 0.9981], ["Ga", 0.0002, 0.0071, 0.9982], ["Ga", 0.1661, 0.3407, 0.9988], ["Ga", 0.3335, 0.6637, 0.0077], ["Ga", 0.3283, 0.164, 0.9982], ["Ga", 0.4991, 0.4942, 0.9969], ["Ga", 0.6595, 0.8217, 0.9972], ["Ga", 0.5114, 0.9992, 0.0017], ["Ga", 0.659, 0.33, 0.0018], ["Ga", 0.8361, 0.6708, 0.9979], ["Ga", 0.8289, 0.1647, 0.0076], ["N", 0.1654, 0.6631, 0.0138], ["N", 0.3411, 0.0011, 0.0122], ["N", 0.1653, 0.172, 0.0122], ["N", 0.336, 0.4986, 0.0135], ["N", 0.5013, 0.8287, 0.0142], ["N", 0.4917, 0.3288, 0.0134], ["N", 0.6664, 0.6616, 0.0121], ["N", 0.8269, 0.9943, 0.0123], ["N", 0.6674, 0.1694, 0.016], ["N", 0.8308, 0.501, 0.0126], ["N", 0.0097, 0.8395, 0.0106], ["N", 0.9976, 0.3326, 0.0136], ["Ga", 0.165, 0.667, 0.0532], ["Ga", 0.334, 0.0008, 0.0516], ["Ga", 0.1669, 0.1674, 0.0515], ["Ga", 0.3346, 0.4977, 0.0528], ["Ga", 0.5023, 0.8342, 0.0534], ["Ga", 0.4978, 0.3328, 0.052], ["Ga", 0.6664, 0.6649, 0.0512], ["Ga", 0.8326, 0.9967, 0.0524], ["Ga", 0.6656, 0.1677, 0.0543], ["Ga", 0.8325, 0.5009, 0.0518], ["Ga", 0.0013, 0.8339, 0.0508], ["Ga", 0.0017, 0.335, 0.053], ["N", 0.0, 0.5, 0.0654], ["N", 0.1667, 0.8333, 0.0654], ["N", 0.0, 0.0, 0.0654], ["N", 0.1667, 0.3333, 0.0654], ["N", 0.3333, 0.6667, 0.0654], ["N", 0.3333, 0.1667, 0.0654], ["N", 0.5, 0.5, 0.0654], ["N", 0.6667, 0.8333, 0.0654], ["N", 0.5, 0.0, 0.0654], ["N", 0.6667, 0.3333, 0.0654], ["N", 0.8333, 0.6667, 0.0654], ["N", 0.8333, 0.1667, 0.0654], ["Ga", 0.0, 0.5, 0.1049], ["Ga", 0.1667, 0.8333, 0.1049], ["Ga", 0.0, 0.0, 0.1049], ["Ga", 0.1667, 0.3333, 0.1049], ["Ga", 0.3333, 0.6667, 0.1049], ["Ga", 0.3333, 0.1667, 0.1049], ["Ga", 0.5, 0.5, 0.1049], ["Ga", 0.6667, 0.8333, 0.1049], ["Ga", 0.5, 0.0, 0.1049], ["Ga", 0.6667, 0.3333, 0.1049], ["Ga", 0.8333, 0.6667, 0.1049], ["Ga", 0.8333, 0.1667, 0.1049], ["N", 0.1667, 0.6667, 0.1178], ["N", 0.3333, 1.0, 0.1178], ["N", 0.1667, 0.1667, 0.1178], ["N", 0.3333, 0.5, 0.1178], ["N", 0.5, 0.8333, 0.1178], ["N", 0.5, 0.3333, 0.1178], ["N", 0.6667, 0.6667, 0.1178], ["N", 0.8333, 1.0, 0.1178], ["N", 0.6667, 0.1667, 0.1178], ["N", 0.8333, 0.5, 0.1178], ["N", 0.0, 0.8333, 0.1178], ["N", 1.0, 0.3333, 0.1178], ["Ga", 0.1667, 0.6667, 0.1574], ["Ga", 0.3333, 1.0, 0.1574], ["Ga", 0.1667, 0.1667, 0.1574], ["Ga", 0.3333, 0.5, 0.1574], ["Ga", 0.5, 0.8333, 0.1574], ["Ga", 0.5, 0.3333, 0.1574], ["Ga", 0.6667, 0.6667, 0.1574], ["Ga", 0.8333, 1.0, 0.1574], ["Ga", 0.6667, 0.1667, 0.1574], ["Ga", 0.8333, 0.5, 0.1574], ["Ga", 0.0, 0.8333, 0.1574], ["Ga", 1.0, 0.3333, 0.1574], ["N", 0.0, 0.5, 0.1703], ["N", 0.1667, 0.8333, 0.1703], ["N", 0.0, 0.0, 0.1703], ["N", 0.1667, 0.3333, 0.1703], ["N", 0.3333, 0.6667, 0.1703], ["N", 0.3333, 0.1667, 0.1703], ["N", 0.5, 0.5, 0.1703], ["N", 0.6667, 0.8333, 0.1703], ["N", 0.5, 0.0, 0.1703], ["N", 0.6667, 0.3333, 0.1703], ["N", 0.8333, 0.6667, 0.1703], ["N", 0.8333, 0.1667, 0.1703], ["Ga", 0.0, 0.5, 0.2098], ["Ga", 0.1667, 0.8333, 0.2098], ["Ga", 0.0, 0.0, 0.2098], ["Ga", 0.1667, 0.3333, 0.2098], ["Ga", 0.3333, 0.6667, 0.2098], ["Ga", 0.3333, 0.1667, 0.2098], ["Ga", 0.5, 0.5, 0.2098], ["Ga", 0.6667, 0.8333, 0.2098], ["Ga", 0.5, 0.0, 0.2098], ["Ga", 0.6667, 0.3333, 0.2098], ["Ga", 0.8333, 0.6667, 0.2098], ["Ga", 0.8333, 0.1667, 0.2098], ["N", 0.1667, 0.6667, 0.2228], ["N", 0.3333, 1.0, 0.2228], ["N", 0.1667, 0.1667, 0.2228], ["N", 0.3333, 0.5, 0.2228], ["N", 0.5, 0.8333, 0.2228], ["N", 0.5, 0.3333, 0.2228], ["N", 0.6667, 0.6667, 0.2228], ["N", 0.8333, 1.0, 0.2228], ["N", 0.6667, 0.1667, 0.2228], ["N", 0.8333, 0.5, 0.2228], ["N", 0.0, 0.8333, 0.2228], ["N", 1.0, 0.3333, 0.2228], ["H", 0.3333, 1.0, 0.2434], ["H", 0.1667, 0.1667, 0.2434], ["H", 0.3333, 0.5, 0.2434], ["H", 0.5, 0.8333, 0.2434], ["H", 0.6667, 0.6667, 0.2434], ["H", 0.6667, 0.1667, 0.2434], ["H", 0.8333, 0.5, 0.2434], ["H", 0.0, 0.8333, 0.2434], ["H", 1.0, 0.3333, 0.2434], ["O", 0.034, 0.5041, 0.6042], ["La", 0.2294, 0.4098, 0.7771], ["La", 0.9066, 0.3017, 0.8875], ["O", 0.6314, 0.2977, 0.9662], ["La", 0.2448, 0.9571, 0.8672], ["O", 0.5135, 0.8074, 0.6991], ["O", 0.3502, 0.7532, 0.7781], ["O", 0.4809, 0.354, 0.6785], ["O", 0.6555, 0.3397, 0.6099], ["La", 0.0538, 0.8759, 0.9423], ["O", 0.7308, 0.1775, 0.7977], ["O", 0.9987, 0.5075, 0.9638], ["O", 0.1437, 0.7925, 0.6038], ["O", 0.5089, 0.7965, 0.8317], ["La", 0.8985, 0.9652, 0.8779], ["La", 0.2246, 0.2703, 0.9336], ["O", 0.0828, 0.0777, 0.8425], ["La", 0.2197, 0.2102, 0.6943], ["O", 0.188, 0.7348, 0.7176], ["O", 0.9915, 0.0385, 0.7077], ["O", 0.5961, 0.1095, 0.6778], ["La", 0.0754, 0.4952, 0.6947], ["O", 0.2967, 0.7776, 0.8686], ["La", 0.3671, 0.6748, 0.7355], ["Sr", 0.9104, 0.9746, 0.7538], ["O", 0.7725, 0.3724, 0.8561], ["O", 0.8545, 0.6847, 0.9609], ["O", 0.2154, 0.9954, 0.6834], ["O", 0.8013, 0.0944, 0.8578], ["La", 0.3605, 0.8966, 0.6836], ["O", 0.7284, 0.0357, 0.7468], ["La", 0.9652, 0.8577, 0.8123], ["O", 0.9409, 0.7986, 0.6531], ["O", 0.6874, 0.5219, 0.9049], ["O", 0.7515, 0.7012, 0.7125], ["Sr", 0.0969, 0.6683, 0.7685], ["La", 0.1676, 0.9697, 0.6339], ["O", 0.8623, 0.2759, 0.7075], ["O", 0.6737, 0.8645, 0.9013], ["O", 0.4634, 0.5423, 0.7524], ["O", 0.7043, 0.2329, 0.9148], ["La", 0.8645, 0.2868, 0.7557], ["La", 0.2589, 0.3157, 0.8586], ["O", 0.4223, 0.015, 0.9001], ["La", 0.8, 0.465, 0.9396], ["O", 0.9567, 0.7823, 0.765], ["La", 0.0273, 0.2363, 0.6291], ["La", 0.555, 0.2873, 0.8843], ["O", 0.169, 0.3931, 0.9639], ["O", 0.9982, 0.1668, 0.908], ["O", 0.3272, 0.4791, 0.8193], ["La", 0.5912, 0.9193, 0.7905], ["La", 0.7603, 0.8202, 0.6308], ["O", 0.1151, 0.4357, 0.6526], ["La", 0.5287, 0.5894, 0.6898], ["La", 0.5472, 0.9374, 0.8708], ["O", 0.475, 0.4694, 0.9609], ["La", 0.4717, 0.0905, 0.9425], ["O", 0.4987, 0.3964, 0.849], ["La", 0.7047, 0.6, 0.7584], ["La", 0.2533, 0.6476, 0.6278], ["O", 0.6443, 0.7938, 0.9613], ["La", 0.682, 0.3367, 0.6983], ["La", 0.6313, 0.3027, 0.8191], ["O", 0.4757, 0.1085, 0.8464], ["O", 0.0359, 0.8616, 0.8966], ["Sr", 0.9004, 0.6241, 0.871], ["O", 0.8142, 0.7658, 0.8477], ["O", 0.5423, 0.6034, 0.6432], ["O", 0.2166, 0.8201, 0.9616], ["O", 0.6236, 0.8706, 0.6011], ["O", 0.7973, 0.0358, 0.6511], ["O", 0.0311, 0.188, 0.7799], ["La", 0.9434, 0.2345, 0.8211], ["O", 0.406, 0.8995, 0.6374], ["O", 0.9936, 0.0036, 0.6057], ["La", 0.9857, 0.7927, 0.6986], ["O", 0.799, 0.6644, 0.6032], ["O", 0.0925, 0.3946, 0.8549], ["O", 0.3441, 0.1464, 0.6046], ["O", 0.0917, 0.7681, 0.8293], ["La", 0.7528, 0.0301, 0.6986], ["La", 0.5706, 0.6307, 0.9263], ["O", 0.2905, 0.126, 0.9618], ["O", 0.9982, 0.5288, 0.9082], ["O", 0.0542, 0.4557, 0.7979], ["O", 0.1143, 0.4745, 0.7437], ["O", 0.8316, 0.1901, 0.6026], ["O", 0.1506, 0.7009, 0.6597], ["O", 0.3139, 0.2081, 0.894], ["O", 0.2456, 0.3799, 0.6019], ["O", 0.5835, 0.0102, 0.9682], ["O", 0.2063, 0.2017, 0.6495], ["La", 0.5857, 0.6226, 0.8279], ["O", 0.7244, 0.8129, 0.7897], ["La", 0.2339, 0.6349, 0.8323], ["La", 0.9085, 0.5796, 0.633], ["La", 0.6286, 0.081, 0.6305], ["O", 0.69, 0.5234, 0.8021], ["O", 0.2932, 0.4709, 0.7004], ["O", 0.7366, 0.4022, 0.7437], ["Sr", 0.7751, 0.0224, 0.9407], ["La", 0.4364, 0.361, 0.6312], ["La", 0.1861, 0.5868, 0.9343], ["O", 0.9874, 0.0254, 0.9617], ["O", 0.8666, 0.5211, 0.6785], ["O", 0.3214, 0.4992, 0.9127]]}, "definitions": "The barrier for holes is the channel's valence edge less the insulator's, and that for electrons is the insulator's conduction edge less the channel's. By our own rule, the glass's valence edge passes over one filled level for every 20 anions, which in oxides usually puts it 0.2 to 0.7 eV under the highest, and with nitrogen can put it further. Its conduction edge passes over up to as many empty levels that are spread over fewer than ten atoms.", "notes_on_the_results": {"caveats": ["Half or more of this design's stacks partly crystallised, so its mean barriers aren't those of a wholly amorphous insulator."]}, "run_times": ["r²SCAN and HSE06 on the channel's crystal (4 atoms): 11 s on 16 vCPUs (Intel Xeon).", "melt, quench and vibrations of the glass with PET-MAD, 6 runs (93 atoms): 1,514 to 1,642 s each on 4 vCPUs (AMD EPYC).", "r²SCAN relaxation of the glass in the DFT code, 6 runs (93 atoms): 165 to 1,077 s each on 16 vCPUs (AMD EPYC, Intel Xeon).", "levels of the glass in the DFT code, once with HSE06 and twice with dielectric-dependent PBE0, 6 runs (93 atoms): 235 to 712 s each on 16 vCPUs (AMD EPYC, Intel Xeon).", "melt and quench of the insulator on the channel with PET-MAD, 10 runs (275 atoms): 973 to 1,968 s each on 16 vCPUs (AMD EPYC).", "r²SCAN relaxation of the stack in the DFT code, 10 runs (365 atoms): 552 to 1,121 s each on 16 vCPUs (AMD EPYC, Intel Xeon)."]}